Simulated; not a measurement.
{"formula": "CaCu2F6", "space_group": "C2/m", "property": "Bader charges", "method": {"name": "r²SCAN+U (U = 3 eV on Cu), with Bader's analysis of the density", "program": "our DFT code", "known_error": "In our tests on over 100 crystals, our DFT code's and VASP's mean charges of an element differed by 0.01 e in the median, and by about 0.3 e at most, in perchlorates, where our DFT code's match a calculation with all the electrons."}, "notes": ["A Bader charge is not an oxidation state: in a salt it's usually smaller, and in an alloy it also counts how the atoms share the space.", "Our own script averages the atoms' charges, and gives any maximum of the density on a bond between two like atoms of a non-metal or metalloid to those atoms.", "The remaining notes are on the crystal's structure and ground state.", "In our tests on five chlorides and bromides, the gap in r²SCAN with a U was up to 1.5 eV too narrow. We have tested no fluoride, whose gap may be several eV too narrow.", "r²SCAN+U can choose the wrong magnetic order, or give one to a crystal that really has none."], "structure": {"cell": {"a": 10.571, "b": 3.838, "c": 7.166, "beta": 123.88}, "sites": [["Ca", "2a", 0, 0, 0], ["Cu", "4i", 0.1744, 0, 0.6072], ["F", "4i", 0.0037, 0, 0.6883], ["F", "4i", 0.2895, 0, 0.3939], ["F", "4i", 0.3513, 0, 0.9003]], "relaxed_in": "r²SCAN+U (U = 3 eV on Cu)", "starting_structure": "a calculated one from the Alexandria database"}, "values": {"mean_charges_e": {"Ca": 1.71, "Cu": 1.44, "F": -0.77}, "mean_basin_volumes_Å3": {"Ca": 11.9, "Cu": 9.3, "F": 15.0}}, "ground_state": {"method": "r²SCAN+U", "program": "our DFT code", "energy_above_hull_meV_per_atom": 44, "magnetic_order": "antiferromagnetic"}, "run_times": {"this_property": ["Our DFT code, r²SCAN+U single point with Bader charges (18 atoms, 180 k-points, spin-polarised): 44 s on 16 vCPUs (AMD EPYC)."]}}